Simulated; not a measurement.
{"formula": "K2Cu3(SeO3)4", "space_group": "P-1", "property": "dielectric response", "method": {"name": "r²SCAN finite displacements for the vibrations and the Born charges, by forces and Berry phases, and HSE06 perturbation theory for the electronic permittivity, at 0 K, in its magnetic order", "program": "dft", "known_error": "In our tests of this method on magnetic insulators in which HSE06 gave a value, most of them with a U, the electronic permittivity was typically 5% from the measured one (12 crystals, whose mean errors reached 10%), and the static one typically 7% (15, many measured at room temperature, whose mean errors reached 21%)."}, "notes": ["Perturbation theory here doesn't take r²SCAN with spin, so the electronic permittivity is HSE06's, on the same structure.", "The indices and the reflectance, at normal incidence, hold well below the gap and above the vibrations, and the polarisability is by Clausius and Mossotti's relation. A single permittivity is a mean over directions, and the single index and the reflectance follow from the mean electronic permittivity. The principal indices are listed lowest first, and the birefringence is their spread.", "Tensors have x along a and y in the plane of a and b, and a Born tensor is that of the atom at its site's listed position, with a row for each direction of the field. An element's sites are numbered in the structure's order.", "The listed frequencies are harmonic, at Γ and transverse, with each degenerate set given once. Stability away from Γ wasn't calculated.", "The remaining notes are on the crystal's structure and ground state.", "r²SCAN can choose the wrong magnetic order, or give one to a crystal that really has none."], "caution": "Some of these results are doubtful; see the notes after them.", "values": {"static_permittivity": 7.6, "electronic_permittivity": 3.21, "ionic_permittivity": 4.39, "refractive_index": 1.79, "principal_refractive_indices": [1.693, 1.826, 1.851], "birefringence": 0.158, "reflectance_below_the_gap": 0.08, "electronic_polarisability_Å3_per_formula_unit": 31.3, "static_permittivity_tensor": [[7.1, -0.4, -0.29], [-0.4, 6.71, 1.76], [-0.29, 1.76, 8.99]], "electronic_permittivity_tensor": [[3.41, 0.07, 0], [0.07, 2.89, -0.09], [0, -0.09, 3.32]], "born_charges_e": [{"site": "K", "mean": 1.31, "tensor": [[1.26, 0.04, 0.02], [-0.01, 1.44, -0.01], [0.01, 0.11, 1.22]]}, {"site": "Cu1", "mean": 1.9, "tensor": [[2.54, 0.2, -0.09], [0.21, 1.39, 0.24], [0, -0.25, 1.76]]}, {"site": "Cu2", "mean": 1.82, "tensor": [[2.17, -0.06, 0.08], [0.01, 1.33, -0.19], [0.01, -0.03, 1.96]]}, {"site": "Se1", "mean": 2.63, "tensor": [[3.52, -0.08, -0.06], [-0.01, 2.16, 0.46], [-0.07, 0.57, 2.22]]}, {"site": "Se2", "mean": 2.3, "tensor": [[2.3, 0.08, -0.11], [0.17, 1.81, -0.93], [0.19, -0.81, 2.79]]}, {"site": "O1", "mean": -1.66, "tensor": [[-2.6, 1.06, -0.77], [0.45, -1.23, 0.21], [-0.25, 0.02, -1.16]]}, {"site": "O2", "mean": -1.53, "tensor": [[-1.22, 0.06, 0.12], [0, -1.16, -0.8], [0.01, -0.35, -2.19]]}, {"site": "O3", "mean": -1.33, "tensor": [[-1.78, -0.19, 0.44], [-0.48, -0.84, 0.29], [0.22, -0.13, -1.37]]}, {"site": "O4", "mean": -1.36, "tensor": [[-1.59, 0.03, -0.38], [0.16, -0.85, 0.25], [-0.25, -0.11, -1.63]]}, {"site": "O5", "mean": -1.5, "tensor": [[-0.82, -0.03, 0.01], [0.06, -2.17, 0.42], [-0.08, 0.87, -1.52]]}, {"site": "O6", "mean": -1.63, "tensor": [[-2.49, -1.0, 0.7], [-0.45, -1.19, 0.19], [0.21, -0.02, -1.21]]}], "infrared_active_frequencies_cm-1": [58, 81, 95, 111, 112, 122, 144, 146, 162, 174, 186, 197, 219, 227, 277, 285, 337, 351, 368, 402, 410, 430, 472, 547, 606, 688, 725, 729, 803, 859], "permittivity_that_each_adds": [1.72, 0.23, 0.17, 0.02, 0.05, 0.06, 0.05, 0.08, 0.22, 0.13, 0.21, 0.19, 0.02, 0.07, 0.06, 0.05, 0.03, 0.02, 0.01, 0.07, 0.07, 0.06, 0.12, 0.07, 0.12, 0.25, 0.08, 0.07, 0.03, 0.05], "other_optical_frequencies_cm-1": [54, 71, 74, 78, 97, 98, 105, 120, 137, 155, 166, 174, 183, 201, 263, 277, 297, 323, 364, 399, 410, 433, 474, 517, 597, 695, 714, 732, 808, 860], "highest_polar_longitudinal_frequency_cm-1": 886}, "structure": {"cell": {"a": 5.435, "b": 7.232, "c": 8.376, "alpha": 96.68, "beta": 108.44, "gamma": 92.81}, "sites": [["K", "2i", 0.1483, 0.5804, 0.2894], ["Cu", "1a", 0, 0, 0], ["Cu", "2i", 0.3971, 0.7424, 0.776], ["Se", "2i", 0.1983, 0.1352, 0.4186], ["Se", "2i", 0.427, 0.1885, 0.8728], ["O", "2i", 0.0508, 0.7245, 0.6101], ["O", "2i", 0.1148, 0.9707, 0.2421], ["O", "2i", 0.2714, 0.2128, 0.0308], ["O", "2i", 0.272, 0.7606, 0.9705], ["O", "2i", 0.3751, 0.3769, 0.7773], ["O", "2i", 0.4426, 0.2785, 0.3986]], "relaxed_in": "r²SCAN", "starting_structure": "a calculated one from the Materials Project"}, "ground_state": {"method": "r²SCAN", "program": "dft", "energy_above_hull_meV_per_atom": 0, "magnetic_order": "antiferromagnetic"}, "notes_on_the_results": {"notes": ["Of the 4.39 that the ions add to the mean permittivity, 1.72 comes from the vibration at 58 cm⁻¹ (kinetic energy 74% K and 15% Se). The polar vibrations' mean frequency, weighted by what each adds and taken over inverse squares, is 84 cm⁻¹.", "The lowest optical vibration's kinetic energy is 34% Se, 29% Cu, 21% O and 17% K, and the highest one's 83% O and 17% Se.", "Where the gap without exact exchange is narrow or closed, as it is here, HSE06's electronic permittivity can be far off.", "The structure's symmetry forbids piezoelectricity.", "For comparison, the crystal was relaxed again and calculated wholly in PBEsol, with a U of 7 eV on Cu. Its volume there is 0.5% larger. Its gap on the k-mesh is then 1.67 eV. That gives a mean electronic permittivity of 3.85 and a static one of 8.63, with the lowest vibration at 50 cm⁻¹. That relaxation, and any run in PBEsol with phonons or Berry phases, count in this record's times, but not in its values.", "The remaining notes are on the crystal's structure and ground state.", "Without a U, the gap in r²SCAN of a compound with moments on an open d shell can be several times too narrow."]}, "run_times": {"this_property": ["r²SCAN finite-difference Γ-point phonons with their ground state (42 atoms, 36 k-points, spin-polarised): 19 min on 16 vCPUs (AMD EPYC).", "r²SCAN single point with Berry-phase polarisation, 64 runs (42 atoms, 100 k-points, spin-polarised): 87 s to 6.7 min each on 16 vCPUs, summing to 4.1 h.", "HSE06 single point (42 atoms, 18 k-points, spin-polarised): 2.6 min on 16 vCPUs (Intel Xeon).", "HSE06 DFPT permittivity and Born charges with their ground state (42 atoms, 18 k-points, further k-points of its own for the field's response, spin-polarised): 37 min on 32 vCPUs (Intel Xeon).", "PBEsol+U single point, 3 runs (42 atoms, spin-polarised): from 16 s (18 k-points) to 53 s (80 k-points) on 16 vCPUs (Intel Xeon), summing to 94 s.", "PBEsol+U search for the lowest filling of the orbitals (42 atoms, 8 k-points, spin-polarised, light settings): 91 s on 4 vCPUs (Intel Xeon).", "PBEsol+U relaxation (42 atoms, 18 k-points, spin-polarised, 9 steps): 51 s on 16 vCPUs (Intel Xeon).", "PBEsol+U single point with band energies, 2 runs (42 atoms, 80 k-points, spin-polarised): 63 s (bands at 29 k-points) and 2.1 min (bands at 97 k-points) on 16 vCPUs (Intel Xeon).", "PBEsol+U DFPT Γ-point phonons, permittivity and Born charges with their ground state (42 atoms, 36 k-points, further k-points of its own for the field's response, spin-polarised): 9.9 min on 16 vCPUs (AMD EPYC).", "Together these used 95 vCPU-hours."]}}